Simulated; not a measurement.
{"formula": "RbKSnSe2S", "space_group": "P-1", "property": "orbital make-up of the electronic states", "method": {"name": "r²SCAN+rVV10, with Löwdin's projections of the states", "program": "our DFT code", "known_error": "In our tests on 61 crystals, our DFT code and VASP agreed within 0.05 eV on a centre and 1 point on a share nine times in ten, but another choice of orbitals often changes a share by 10 to 60% of itself, and typically moves a centre by 0.1 eV, or by 0.3 for an early metal's d and 0.7 for a metal's p."}, "notes": ["Our DFT code projects the states on free atoms' orbitals, made orthogonal by Löwdin's method, and our own script averages over energy, so counts and shares are approximate.", "A shell's centre is the mean energy of the middle 80% of its filled states, over all its element's atoms, and its marks are the means around their 10% and 90% points. Its count includes its share of the bonds, so a formally empty shell has one too.", "Energies are from the valence-band top, and states are counted down to −17 eV. A shell may have gaps between its marks, so its centre is a mean and needn't be a level. Weight in a distant band can pull a mark far out, and the centre too.", "The shares of the highest filled and the lowest empty state are means over any states that are degenerate with them. Those within 0.3 eV can differ, since a flatter band nearby can outweigh that state.", "The rest of the states lies in shells that aren't named, such as most elements' outer s, or in no orbital, as between the atoms. At the lowest empty state it is so large that the named shells are a poor description. Most metals' empty p shells aren't projected on, so their neighbours' counts and shares take in part of that weight.", "These states are calculated without spin–orbit coupling, which would split Rb 4p, Se 4p and Sn 5p.", "The remaining notes are on the crystal's structure and ground state.", "The gap in r²SCAN+rVV10 is typically 20 to 30% too narrow, by our tests."], "structure": {"cell": {"a": 6.935, "b": 7.73, "c": 8.515, "alpha": 76.69, "beta": 73.44, "gamma": 66.93}, "sites": [["Rb", "2i", 0.1527, 0.4526, 0.1847], ["K", "2i", 0.4001, 0.7999, 0.3742], ["Sn", "2i", 0.1433, 0.9379, 0.8101], ["Se", "2i", 0.136, 0.1861, 0.5683], ["Se", "2i", 0.3455, 0.6025, 0.7708], ["S", "2i", 0.2255, 0.0359, 0.035]], "relaxed_in": "r²SCAN+rVV10", "starting_structure": "a calculated one from the Open Quantum Materials Database"}, "values": {"filled_shells": {"Rb 4p": {"electrons_per_atom": 6.0, "centre_eV": -10.02, "lower_mark_eV": -10.2, "upper_mark_eV": -9.9}, "K 3p": {"electrons_per_atom": 6.0, "centre_eV": -12.86, "lower_mark_eV": -12.9, "upper_mark_eV": -12.7}, "Sn 5s": {"electrons_per_atom": 1.2, "centre_eV": -7.64, "lower_mark_eV": -13.1, "upper_mark_eV": -5.5}, "Sn 5p": {"electrons_per_atom": 2.1, "centre_eV": null, "lower_mark_eV": null, "upper_mark_eV": -1.8}, "Se 4p": {"electrons_per_atom": 4.9, "centre_eV": -0.88, "lower_mark_eV": -3.2, "upper_mark_eV": -0.2}, "S 3p": {"electrons_per_atom": 4.8, "centre_eV": -2.05, "lower_mark_eV": -4.8, "upper_mark_eV": -0.6}}, "shares_within_0.3_eV_of_the_valence_band_top_percent": {"Se 4p": 90, "S 3p": 7, "Sn 5p": 1, "the rest": 3}, "shares_within_0.3_eV_of_the_conduction_band_bottom_percent": {"Se 4p": 31, "Sn 5s": 22, "S 3p": 10, "Sn 5p": 1, "the rest": 36}, "shares_of_the_highest_filled_state_percent": {"Se 4p": 87, "S 3p": 10, "Sn 5p": 1, "the rest": 2}, "shares_of_the_lowest_empty_state_percent": {"Se 4p": 27, "Sn 5s": 18, "S 3p": 7, "the rest": 48}}, "ground_state": {"method": "r²SCAN+rVV10", "program": "our DFT code", "energy_above_hull_meV_per_atom": 1, "magnetic_order": "none"}, "notes_on_the_results": {"notes": ["Part of Sn 5p lies far down, among the s bands, which pull its lower mark down to −11.9 eV, and can pull its centre too, which comes out at −4.84 eV, so neither is given as a value.", "The highest energy at which Rb 4p holds most of the states is −9.82 eV, and the next band begins 3.35 eV above that. The highest energy at which K 3p holds most of the states is −12.72 eV, and the next band begins 0.65 eV above that."]}, "run_times": {"this_property": ["Our DFT code, r²SCAN+rVV10 single point with density of states (12 atoms, 48 k-points, 504-point k-mesh for the density of states): 1.7 min on 16 vCPUs (Intel Xeon)."]}}